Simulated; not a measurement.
{"series": "Mn (in place of Ir) paired with another guest in Ir", "what_changes": "the other guest", "about": "These values are gathered from the members' own records, and the series may have further members that aren't given here. A pair of members is compared in the methods that have both. The methods disagree on it if two put it in opposite orders, each by more than any stated margin, and it's otherwise too close to tell if one is within that margin. Signs are counted likewise. A percentage is null where the mean size is within the margin. Agreement between methods doesn't show that they're right.", "quantities": [{"quantity": "the greatest binding energy among the forms calculated, positive where the two attract, in eV", "methods_and_checks": ["Plane-wave PAW DFT in VASP 6.6.1, at 0 K and with no zero-point energy, in one periodic supercell of the ideal crystal. The learned potential PET-MAD proposed starts, and r²SCAN relaxed them. PBEsol and RPBE are single points on those structures, scaled to each one's own volume, and might themselves prefer others. All three share r²SCAN's corrections for a denser k-mesh and for elastic images. Against five measured pairs of substitutional metals in Cu and Ag, r²SCAN's mean error is 0.03 eV (29%), and it missed our mark on their differences, so close members may be out of order. It binds six measured pairs with interstitial guests in Nb and Ta 8 to 80% too weakly, which met our mark for two interstitials, and missed it for an interstitial with a substitutional guest. Compounds haven't been checked. In three tests in Al and Cu, a larger cell moved r²SCAN's values by 0.001 to 0.08 eV (2 to 60%)."], "members": [{"member": "C (between the sites)", "note": "r²SCAN's are 2.05 Å apart. Its own record lists doubts.", "r²SCAN": 0.311, "PBEsol": 0.38, "RPBE": 0.301}, {"member": "H (between the sites)", "note": "r²SCAN's are 1.98 Å apart.", "r²SCAN": 0.165, "PBEsol": 0.162, "RPBE": 0.146}, {"member": "Mn (in place of Ir)", "note": "r²SCAN's are 4.72 Å apart.", "r²SCAN": -0.017, "PBEsol": -0.017, "RPBE": -0.013}, {"member": "N (between the sites)", "note": "r²SCAN's are 1.80 Å apart. Its own record lists doubts.", "r²SCAN": 0.557, "PBEsol": 0.766, "RPBE": 0.609}, {"member": "O (off-centre in a vacancy of Ir)", "note": "r²SCAN's are 1.84 Å apart. Its own record lists doubts.", "r²SCAN": 0.621, "PBEsol": 0.654, "RPBE": 0.613}], "agreement": {"margin": 0.02, "all methods": {"on_each_member's_sign": {"agree": 4, "disagree": 0, "too_close_to_tell": 1}, "on_each_pair's_order": {"agree": 9, "disagree": 1}}, "PBEsol against r²SCAN": {"on_each_member's_sign": {"agree": 4, "disagree": 0, "too_close_to_tell": 1}, "on_each_pair's_order": {"agree": 9, "disagree": 1}, "mean_difference": 0.0616, "mean_absolute_difference_as_percent_of_the_mean_size": 18.8, "mean_absolute_difference_in_changes_between_members_as_percent_of_their_mean_size": 29.6}, "RPBE against r²SCAN": {"on_each_member's_sign": {"agree": 4, "disagree": 0, "too_close_to_tell": 1}, "on_each_pair's_order": {"agree": 9, "disagree": 0, "too_close_to_tell": 1}, "mean_difference": 0.0038, "mean_absolute_difference_as_percent_of_the_mean_size": 5.6, "mean_absolute_difference_in_changes_between_members_as_percent_of_their_mean_size": 9.4}}}, {"quantity": "the binding energy of the closest form calculated (r²SCAN's lowest of any within 0.15 Å of the least distance), positive where the two attract, in eV", "methods_and_checks": ["Plane-wave PAW DFT in VASP 6.6.1, at 0 K and with no zero-point energy, in one periodic supercell of the ideal crystal. The learned potential PET-MAD proposed starts, and r²SCAN relaxed them. PBEsol and RPBE are single points on those structures, scaled to each one's own volume, and might themselves prefer others. All three share r²SCAN's corrections for a denser k-mesh and for elastic images. Against five measured pairs of substitutional metals in Cu and Ag, r²SCAN's mean error is 0.03 eV (29%), and it missed our mark on their differences, so close members may be out of order. It binds six measured pairs with interstitial guests in Nb and Ta 8 to 80% too weakly, which met our mark for two interstitials, and missed it for an interstitial with a substitutional guest. Compounds haven't been checked. In three tests in Al and Cu, a larger cell moved r²SCAN's values by 0.001 to 0.08 eV (2 to 60%)."], "members": [{"member": "C (between the sites)", "note": "r²SCAN's are 2.05 Å apart. Its own record lists doubts.", "r²SCAN": 0.311, "PBEsol": 0.38, "RPBE": 0.301}, {"member": "H (between the sites)", "note": "r²SCAN's are 1.76 Å apart.", "r²SCAN": 0.116, "PBEsol": -0.015, "RPBE": 0.054}, {"member": "Mn (in place of Ir)", "note": "r²SCAN's are 2.73 Å apart.", "r²SCAN": -0.05, "PBEsol": -0.066, "RPBE": -0.043}, {"member": "N (between the sites)", "note": "r²SCAN's are 1.80 Å apart. Its own record lists doubts.", "r²SCAN": 0.557, "PBEsol": 0.766, "RPBE": 0.609}, {"member": "O (off-centre in a vacancy of Ir)", "note": "r²SCAN's are 1.84 Å apart. Its own record lists doubts.", "r²SCAN": 0.621, "PBEsol": 0.654, "RPBE": 0.613}], "agreement": {"margin": 0.02, "all methods": {"on_each_member's_sign": {"agree": 4, "disagree": 0, "too_close_to_tell": 1}, "on_each_pair's_order": {"agree": 9, "disagree": 1}}, "PBEsol against r²SCAN": {"on_each_member's_sign": {"agree": 4, "disagree": 0, "too_close_to_tell": 1}, "on_each_pair's_order": {"agree": 9, "disagree": 1}, "mean_difference": 0.0328, "mean_absolute_difference_as_percent_of_the_mean_size": 27.7, "mean_absolute_difference_in_changes_between_members_as_percent_of_their_mean_size": 42.9}, "RPBE against r²SCAN": {"on_each_member's_sign": {"agree": 5, "disagree": 0}, "on_each_pair's_order": {"agree": 9, "disagree": 0, "too_close_to_tell": 1}, "mean_difference": -0.0042, "mean_absolute_difference_as_percent_of_the_mean_size": 8.4, "mean_absolute_difference_in_changes_between_members_as_percent_of_their_mean_size": 13.7}}}]}